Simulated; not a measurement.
{"formula": "Cd4SeS3", "space_group": "Pmn2_1", "property": "Seebeck coefficient against doping and temperature", "of": {"carriers": "holes"}, "method": {"name": "Boltzmann equation at a constant relaxation time, on r²SCAN's bands with spin–orbit coupling and without rVV10", "program": "The DFT code and BoltzTraP2 26.3.1", "known_error": "In our only tests with gaps over 1 eV in r²SCAN, on three oxides and TiCoSb, whose gaps reach 2.2 eV, it fell short of all 14 measured coefficients, typically by a third. Our checks add no k-points between the lines that a note describes, so a value can occasionally be off by several times what they show, above all where many bands cross near an edge, as in a supercell."}, "notes": ["Each mass is that of one parabolic band with as many holes and the same conductivity or Seebeck coefficient.", "The values without an axis are for grains of all orientations side by side.", "While one sign of carrier conducts, the coefficient depends on how the relaxation time changes with energy, and not on its length. The second set of values has scattering in proportion to the density of states, which in doped crystals missed measurements by more, nearly always falling short, and sometimes had the wrong sign.", "Doping only moves the Fermi level in the static crystal's bands, which is crude at 10²¹ per cm³. Phonon drag and polarons are left out, and whether the crystal can be so doped or so heated isn't calculated.", "The remaining notes are on the crystal's structure and ground state.", "The gap in r²SCAN+rVV10 is typically 20 to 30% too narrow, by our tests."], "structure": {"cell": {"a": 8.371, "b": 7.25, "c": 6.812}, "sites": [["Cd", "2a", 0, 0.163, 0], ["Cd", "2a", 0, 0.8217, 0.4838], ["Cd", "4b", 0.2439, 0.6624, 0.9828], ["Se", "2a", 0, 0.1649, 0.6116], ["S", "2a", 0, 0.8295, 0.1113], ["S", "4b", 0.2491, 0.3342, 0.1104]], "relaxed_in": "r²SCAN+rVV10", "starting_structure": "a calculated one from the Alexandria database"}, "values": {"net_doping_per_cm3": [1e+18, 1e+19, 1e+20, 1e+21], "seebeck_coefficient_microvolt_per_K": {"300 K": [541, 347, 171, 68], "600 K": [660, 463, 273, 118], "900 K": [724, 526, 331, 154]}, "seebeck_coefficient_with_scattering_by_density_of_states_microvolt_per_K": {"300 K": [452, null, 109, 38], "600 K": [575, 378, 195, 71], "900 K": [638, 447, 255, 100]}, "seebeck_coefficient_by_axis_microvolt_per_K": {"a": {"300 K": [529, 335, 166, 65], "600 K": [652, 455, 265, 112], "900 K": [716, 519, 324, 149]}, "b": {"300 K": [544, 348, 172, 67], "600 K": [659, 462, 271, 116], "900 K": [722, 524, 329, 151]}, "c": {"300 K": [557, 360, 178, 72], "600 K": [672, 475, 283, 126], "900 K": [736, 538, 343, 163]}}, "conductivity_over_relaxation_time_1e18_per_ohm_m_s": {"300 K": [0.023, 0.23, 2.2, 21], "600 K": [0.022, 0.22, 2.1, 21], "900 K": [0.021, 0.21, 2.1, 20]}, "conductivity_over_relaxation_time_by_axis_1e18_per_ohm_m_s": {"a": {"300 K": [0.028, 0.27, 2.5, 22], "600 K": [0.024, 0.24, 2.3, 21], "900 K": [0.022, 0.22, 2.2, 20]}, "b": {"300 K": [0.024, 0.23, 2.3, 21], "600 K": [0.022, 0.22, 2.2, 20], "900 K": [0.021, 0.21, 2.1, 20]}, "c": {"300 K": [0.019, 0.19, 1.9, 20], "600 K": [0.019, 0.19, 1.9, 20], "900 K": [0.019, 0.19, 2.0, 20]}}, "undoped_seebeck_coefficient_microvolt_per_K": {"900 K": -640}, "undoped_seebeck_coefficient_with_scattering_by_density_of_states_microvolt_per_K": {"900 K": -818}, "undoped_seebeck_coefficient_by_axis_microvolt_per_K": {"a": {"900 K": -622}, "b": {"900 K": -634}, "c": {"900 K": -664}}, "undoped_conductivity_over_relaxation_time_1e18_per_ohm_m_s": {"900 K": 0.00061}, "undoped_conductivity_over_relaxation_time_by_axis_1e18_per_ohm_m_s": {"a": {"900 K": 0.0006}, "b": {"900 K": 0.0006}, "c": {"900 K": 0.00064}}, "undoped_carriers_of_each_sign_per_cm3": {"900 K": 3500000000000000.0}, "fermi_level_below_the_valence_band_top_eV": {"300 K": [-0.09, -0.03, 0.05, 0.21], "600 K": [-0.25, -0.13, 0.0, 0.19], "900 K": [-0.43, -0.26, -0.07, 0.16]}, "conductivity_mass_in_electron_masses": {"300 K": [1.2, 1.2, 1.3, 1.4], "600 K": [1.3, 1.3, 1.3, 1.4], "900 K": [1.4, 1.4, 1.4, 1.4]}, "seebeck_mass_in_electron_masses": {"300 K": [1.5, 1.5, 1.6, 2.3], "600 K": [1.8, 1.8, 1.9, 2.2], "900 K": [2.0, 2.0, 2.0, 2.1]}, "highest_power_factor_over_relaxation_time_1e10_W_per_m_K2_s": {"300 K": 9.5, "600 K": 29, "900 K": 47}, "doping_at_that_power_factor_per_cm3": {"300 K": 1e+21, "600 K": 1e+21, "900 K": 1e+21}, "seebeck_coefficient_at_that_power_factor_microvolt_per_K": {"300 K": 68, "600 K": 118, "900 K": 154}, "with_a_coefficient_of_at_least_100_microvolt_per_K": {"highest_power_factor_over_relaxation_time_1e10_W_per_m_K2_s": {"300 K": 8.1}, "doping_at_that_power_factor_per_cm3": {"300 K": 4e+20}, "seebeck_coefficient_at_that_power_factor_microvolt_per_K": {"300 K": 100}}, "gap_of_these_bands_eV": 1.48}, "ground_state": {"method": "r²SCAN+rVV10", "program": "dft", "energy_above_hull_meV_per_atom": 2, "magnetic_order": "none"}, "notes_on_the_results": {"notes": ["The bands have a gap of 1.48 eV, against a gap of 1.52 eV without spin–orbit coupling.", "Within 0.3 eV of their top, the valence bands have maxima at Γ (one valley), at Γ (one valley, 0.03 eV lower) and at Γ (one valley, 0.15 eV lower).", "The sums count the calculated bands' states within 1.2 eV of the band edges, with BoltzTraP2's limit on the Fermi function's argument (fd._FD_XMAX) set to 60. For the second set, our script finds the mean squared velocity at each energy in bins of 0.005 meV, on up to eight randomly shifted k-meshes.", "BoltzTraP2 interpolated the bands from 412 k-points that symmetry leaves distinct, and misses further points near the edges by about 1 meV. The crystal's lattice planes lie up to 8.4 Å apart, so each k-point near a band edge was put on a line of 12 across the zone, at right angles to those planes. As a check, the sums were repeated with lines of half as many, and with a Fourier series that is smoother from one line to the next, each time with other random shifts. That changes the given tables of Seebeck coefficients and conductivities by 4% or less, with a coefficient's size taken as at least 86 μV/K and at most 500. Any that it changes by over 5%, or doesn't give, is null, as is an axis's coefficient wherever its conductivity is. So is any mass or power factor that rests on one, or itself changes by over 10%, or whose best doping isn't settled.", "The undoped values hang on the gap, and the coefficient above all on the assumption that electrons and holes have the same relaxation time. At 900 K they hold only for a perfect crystal, since a real one's defects can outnumber so few carriers. At 300 and 600 K so few carriers cross the gap that they aren't given.", "The highest power factor is sought among the dopings of 10¹⁷ to 10²¹ per cm³ that give the coefficient the carriers' own sign, and leave the Fermi level within 0.5 eV of the gap. At 300, 600 and 900 K it is still rising at one of those limits. At 300 K its coefficient is under 100 μV/K in size, so the carriers' own conduction of heat would leave a poor thermoelectric."]}, "run_times": {"this_property": ["r²SCAN single point, 2 runs (16 atoms): 15 s (24 k-points) and 40 s (96 k-points) on 4 vCPUs (AMD EPYC).", "r²SCAN single point with band energies (16 atoms, 24 k-points, bands at 72 k-points): 18 s on 16 vCPUs (AMD EPYC).", "r²SCAN single point with band energies (16 atoms, 24 k-points, bands at 5 k-points): 21 s on 4 vCPUs (AMD EPYC).", "r²SCAN+SOC single point with band energies, 4 runs (16 atoms, 24 k-points): from 40 s (bands at 21 k-points) to 3.7 min (bands at 55 k-points) on 16 vCPUs (Intel Xeon), summing to 6.2 min.", "r²SCAN+SOC single point with band energies, 2 runs (16 atoms, 24 k-points): 3.0 min (bands at 154 k-points) and 3.2 min (bands at 153 k-points) on 16 vCPUs (Intel Xeon).", "BoltzTraP2, band interpolation and Boltzmann transport, 3 runs (16 atoms, 18 bands): from 10 s to 23 s (both of those: 412 irreducible k-points) on 4 vCPUs (AMD EPYC), summing to 54 s.", "BoltzTraP2, band interpolation and search for valleys (16 atoms, 18 bands, 111 irreducible k-points): 5 s on 4 vCPUs (AMD EPYC).", "Together these used 3.6 vCPU-hours."]}}